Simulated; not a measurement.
{"formula": "CdThF6", "space_group": "Fm-3m", "property": "electric field gradients and quadrupole couplings", "method": {"name": "r²SCAN", "program": "dft", "known_error": "In our tests on 74 crystals, 83 quadrupole couplings of various elements lay typically 10% from the measured ones, and within 25% four times in five, though small ones can be far off."}, "notes": ["The gradients are for atoms at rest. Vzz is the tensor's principal value of largest size.", "Spin–orbit coupling is left out, which can move the gradients at and beside Th. In our tests it moved some heavy elements' by next to nothing, and Bi's in Bi₂Se₃ by over half.", "The remaining notes are on the crystal's structure and ground state.", "The gap of a halide in r²SCAN is typically 25 to 35% too narrow, by our tests.", "With spin–orbit coupling a gap in r²SCAN is usually too narrow, so it needn't be nearer the real one than the gap without."], "values": {"sites": {"Cd": {"Vzz_1e21_V_per_m2": 0.0}, "Th": {"Vzz_1e21_V_per_m2": 0.0}, "F": {"Vzz_1e21_V_per_m2": 5.6, "asymmetry": 0.0, "Vzz_axis": "along ⟨100⟩ (along its bonds to Cd and Th)"}}}, "structure": {"cell": {"a": 8.914}, "sites": [["Cd", "4a", 0, 0, 0], ["Th", "4b", 0.5, 0.5, 0.5], ["F", "24e", 0.2493, 0, 0]], "relaxed_in": "r²SCAN", "starting_structure": "a calculated one from the Alexandria database"}, "ground_state": {"method": "r²SCAN", "program": "dft", "energy_above_hull_meV_per_atom": 111, "magnetic_order": "none"}, "notes_on_the_results": {"notes": ["Among the atoms of F, Vzz lies along 3 different directions.", "By Löwdin's projections, F's p orbital along the axis of Vzz holds 1.82 electrons, and the two across it 1.91 each on average. These counts move charge from anions to cations, so they compare only between sites with like neighbours, and to about 0.03 electron. In our tests an imbalance of under 0.2 electron followed the gradient poorly."]}, "run_times": {"this_property": ["r²SCAN single point with electric field gradients (8 atoms, 6×6×6 k-mesh): 9 s on 4 vCPUs (Intel Xeon).", "r²SCAN single point (8 atoms, 6×6×6 k-mesh): 8 s on 4 vCPUs (Intel Xeon).", "Together these used 68 vCPU-seconds."]}}